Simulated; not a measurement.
{"film": "amorphous In–Zn oxide (In:Zn = 1:5)", "defect": "an added water molecule", "method": "Plane-wave PAW DFT in our DFT code, at the one k-point (¼, ¼, ¼) and at the film's own fixed lattice. r²SCAN found the structures, with the middle of a smooth cutoff at 330 eV in the searches and then at 540 eV. HSE06, DD-PBE0 and HISS are single points at those structures, at 510 eV. DD-PBE0 has 1/ε∞ = 0.253 of exact exchange, by the film's calculated ε∞, and HISS is a double range-separated hybrid. An even number of electrons was relaxed without spin, and then tested for a lower magnetic state in r²SCAN, but not in the hybrids. \"HSE06, relaxed\" is no single point, but has each structure converged again in HSE06. At each charge DFT relaxed starting structures about the site. Where a first round of those gave a form of the wanted sort, with an even number of electrons, a learned potential proposed more. The lowest form of that sort was taken, which needn't be the lowest in the cell. Where hops were searched, it then settled, step by step, into any lower minimum that it reaches with its charge kept, either over less than 0.2 eV or, if that minimum is no hop away, by a way no higher than its lowest hop. The film wasn't annealed about it. Only the neutral molecule was searched, whole or split into two hydroxyls. For those, each H in turn was also tried on every O within 6 Å of the chosen one, so they needn't be neighbours. The first starts lay within about 3.5 Å of the chosen O, and were followed wherever they relaxed to. No dispersion correction was added, which would lower a molecule's energy in the film. Its turning and rattling are treated as harmonic vibrations, which is crude in a wide void. A formation energy counts from the free molecule at rest. A site that has no such form, as one that traps nothing, has no value. Two sites that lead to one form count once. Each quantity is over the sites that have it in all the methods shown, if there are at least four, and a method that lacks over a fifth of its sites isn't shown. Any groups are by the metals about the defect's anion, or for a level or a filling about the O that was taken out.", "film's_making": "The film is modelled by 6 cubic, periodic and stoichiometric cells of 150 atoms, with no surface and no hydrogen of their own. A learned potential cooled each from a melt, at 30 K/ps from 1,900 to 700 K, at no pressure. Most compositions were cooled more slowly, but those like this one then tend to crystallise. 2 more of this film's cells were dropped for beginning to crystallise. r²SCAN relaxed the cells to zero pressure, though a cube keeps a shear stress of about 1 GPa, and aged them: it put a vacancy (neutral, and +2) or a proton at each O, or a hydride beside each metal atom, relaxed, undid that and relaxed again, and kept any form that was over 0.04 eV lower with no O–O or metal–metal bond. A wider search can still find lower ones. A sputtered or ALD film isn't made so, and its structure may differ.", "known_errors": {"levels": "At 30 sites of ten such defects in three compositions, r²SCAN's search was repeated with up to twice the starts and other random shakes. Of their 55 forms, 51 kept their energy within 0.05 eV. The other four differed by 0.3 to 0.5 eV (20 to 35% of r²SCAN's mean gap), two each way, so a search can miss a lower form. In cells four times as large, relaxed again in r²SCAN at the lower cutoff and with no new search, 55 formation energies moved by 0.13 eV, and 39 levels by 0.12 (root mean squares; both about 9% of that gap). Those of charged added O, of two holes and of two trapped electrons moved by up to 0.5. At the same structures, 16 r²SCAN levels differed in VASP by 0.04 eV, and 47 formation energies by 0.08 (root mean squares; 3 and 6% of that gap)."}, "lab_check": {"levels": "No energy or level of this defect in an amorphous film was compared with a measurement, so those and their trends with composition are unchecked. In crystals, the enthalpies of making Zn(OH)₂, GaOOH and In(OH)₃ from their metals' oxides and water vapour were compared with measured ones, at 298 K and with r²SCAN's harmonic modes. HSE06's were 20% off (0.14 eV for each H₂O; a root mean square), within our bar of 0.2 eV, DD-PBE0's 19%, HISS's 18% and r²SCAN's 6%. HSE06's changes between metals were off by 97% of the measured changes (0.2 eV), which misses our bar of 50%, mostly as it binds GaOOH's water too weakly. The other hybrids' were about as far off, and r²SCAN's by 25%."}, "density_g/cm³": 5.92, "sites": "6 in 6 cells, each an O that was chosen beside its cell's widest void", "mean_gap_eV": {"r²SCAN": 0.92, "HSE06": 2.04, "DD-PBE0": 2.76, "HISS": 2.93, "HSE06, relaxed": 2.07}, "the formation energy at charge 0, as two hydroxyls, in eV": {"sites": 6, "mean": {"r²SCAN": -1.22, "HSE06": -0.97, "DD-PBE0": -0.99, "HISS": -1.26, "HSE06, relaxed": -0.97}, "standard_deviation": {"r²SCAN": 0.54, "HSE06": 0.58, "DD-PBE0": 0.59, "HISS": 0.66, "HSE06, relaxed": 0.58}, "least": {"r²SCAN": -2.0, "HSE06": -1.77, "DD-PBE0": -1.79, "HISS": -2.05, "HSE06, relaxed": -1.76}, "most": {"r²SCAN": -0.36, "HSE06": -0.02, "DD-PBE0": -0.04, "HISS": -0.2, "HSE06, relaxed": -0.02}}, "the formation energy at charge 0, as a whole molecule, in eV": {"sites": 5, "mean": {"r²SCAN": -0.3, "HSE06": -0.03, "DD-PBE0": -0.05, "HISS": -0.24, "HSE06, relaxed": -0.03}, "standard_deviation": {"r²SCAN": 0.59, "HSE06": 0.64, "DD-PBE0": 0.64, "HISS": 0.7, "HSE06, relaxed": 0.64}, "least": {"r²SCAN": -1.15, "HSE06": -0.91, "DD-PBE0": -0.93, "HISS": -1.14, "HSE06, relaxed": -0.91}, "most": {"r²SCAN": 0.39, "HSE06": 0.72, "DD-PBE0": 0.7, "HISS": 0.6, "HSE06, relaxed": 0.72}}, "the energy of the lowest two hydroxyls over the lowest whole molecule's, in eV": {"sites": 5, "mean": {"r²SCAN": -0.89, "HSE06": -0.92, "DD-PBE0": -0.93, "HISS": -1.01, "HSE06, relaxed": -0.92}, "standard_deviation": {"r²SCAN": 0.11, "HSE06": 0.13, "DD-PBE0": 0.13, "HISS": 0.15, "HSE06, relaxed": 0.13}, "least": {"r²SCAN": -1.03, "HSE06": -1.09, "DD-PBE0": -1.09, "HISS": -1.14, "HSE06, relaxed": -1.09}, "most": {"r²SCAN": -0.75, "HSE06": -0.74, "DD-PBE0": -0.75, "HISS": -0.8, "HSE06, relaxed": -0.75}}}